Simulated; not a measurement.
{"formula": "Si3N4", "crystal": "β-Si3N4", "space_group": "P6_3/m", "property": "how much a point defect lowers the lattice thermal conductivity", "of": {"defect": "Al between the atoms", "charge": 3, "unpaired_electrons": 0, "masses_amu": {"Al": 27.0}, "1e20_per_cm3_as_percent_of_the_atoms": 0.1}, "series": ["Defects between the atoms in β-Si3N4, at a charge of +3, as scatterers of heat", "Al between the atoms in β-Si3N4, at each charge, as a scatterer of heat", "Al between the atoms in different crystals, at a charge of +3, as a scatterer of heat"], "method": {"programs": "VASP 6.6.1 for the forces, phono3py 4.13 for three-phonon scattering and the Boltzmann equation, FourPhonon 1.3 for four-phonon scattering, and our own scripts for the sum over the three lowest branches, isotope scattering (by Tamura's formula), relaxations, force constants and T-matrix", "steps": ["The defect's spin and starting structure were taken from a separate search of ours in VASP, among several structures.", "It was relaxed in r²SCAN in supercells of 84 and 210 sites, and from r²SCAN's structure in HSE06 and in PBEsol in 84, each at that method's own lattice constants, in a uniform background charge. Its distances and stretching constants are given for the large supercell in r²SCAN, and for the small one in the other two.", "In each of those, force constants were calculated for the guest and its first neighbours, and for any far-moved or spin-bearing atoms and their neighbours, by moves of ±0.02 Å, with symmetry used for equivalent atoms. In r²SCAN's small supercell that was done for the nearest 19 atoms, out to about the second neighbours, and every method takes the outer ones' part from there. HSE06 and PBEsol take the change from the small supercell to the large one from r²SCAN. Further out, to about 9 Å, the change in the force constants comes from the defect's strain and the pure crystal's third-order constants.", "Each phonon's rate of scattering is the T-matrix's, which holds to all orders for one defect in an endless crystal (after Mingo and others, 2010). It's averaged over the defect's orientations, multiplied by the concentration, and added to the phonon's other rates. A rate that is given for a frequency is a weighted mean over the phonons within about 12% of it, each scaled to it as the fourth power (or within about 20% and as the square, for the pure crystal's). So near a sharp resonance it can be far from the rate at that very frequency. Mass and bonds interfere, so their separate parts don't add up to the whole. A resonance here is a frequency at which one scattering channel's phase shift rises through an odd multiple of π/2, where that channel scatters as strongly as it can. It may be sharp or very broad, and is counted only if the shift goes on by at least 0.1π before it falls back. The shifts are found with the crystal's spectrum smoothed over about 0.2% of its highest frequency, so a resonance that needs a sharper feature of that spectrum, such as a flat band's edge, isn't counted. In 200 tests on coarser grids of frequencies and wavevectors, 96% gave the same result within 3%. In the others the lowest resonance moved by up to 60%, or was found on only one grid.", "The pure crystal was relaxed in each method, at 0 K and with no thermal expansion. HSE06's was relaxed in r²SCAN with the hybrid's change in the forces and stress added, as found in a supercell of 84 atoms.", "Its harmonic force constants come from moving each atom by ±0.02 Å, in r²SCAN in a supercell of 210 atoms. HSE06's and PBEsol's are those, plus the method's own difference from r²SCAN in 84 atoms. Each supercell has one k-point, away from Γ, and a cutoff of 420 eV. The dipoles' long-range part has VASP's Born charges in PBEsol, and the electronic permittivity in r²SCAN from our DFT code. It's multiplied by 1.01 in HSE06 and 0.93 in PBEsol, as fitted to their distant force constants.", "Its third- and fourth-order constants were fitted to the forces in small, randomly shaken supercells, in r²SCAN and in PBEsol. HSE06 has no fit of its own. It takes r²SCAN's, with the third order multiplied by 1.01, the ratio of the two methods' cubic forces in one shaken supercell.", "The conductivity is the lattice's alone, with three-phonon, four-phonon and natural isotope scattering, and is a mean over directions unless one is named. Relaxation times were summed over a mesh of 1,701 wavevectors, except in the three lowest branches, which our own script summed over 6,000 distinct ones that crowd towards Γ. There the three- and four-phonon rates are interpolated, with the three-phonon ones near Γ calculated on meshes two and four times as fine. For longer waves than were calculated, both are taken to fall as the square of the frequency. What the full solution of the Boltzmann equation adds to the relaxation times' result was taken from a mesh of 275 wavevectors, and the tunnelling between branches was added."], "known_error": "This method missed our pass mark against measurements at 300 K. For 11 impurities that give few free carriers, r²SCAN's added thermal resistivity is typically off by a factor of 1.6, either way, where the mark was 1.5. The worst three are off by 2.5 to 3, and the conductivity itself typically by 22%. Of 21 pairs of their samples that differ clearly, 15 are in the right order. A twelfth impurity gave no result. No interstitial is in that check. It's much worse for dopants that give free carriers. For five in Si, 3C-SiC and GaN, the measured added resistivity is typically four times r²SCAN's, and can be far more, probably because the carriers' own scattering is left out. So these values aren't those of a crystal with that many free carriers. The change in the force constants is cut off beyond the nearest atoms, in every method alike. Against r²SCAN's own forces for a frozen sound wave, on ten dopants, that put the bonds' part of the scattering off by about 10% in the middle of the acoustic band, and by a typical factor of 1.5 (2.7 at worst) at the lowest frequencies tested, either way. Against published calculations of 12 defects, r²SCAN's added resistivity is within 40% for nine. For three shallow dopants it's about two to four times smaller than theirs, which we haven't explained."}, "results": {"r²SCAN": {"mean_conductivity_at_300_K_without_free_carriers_W_per_m_K": {"pure": 208, "1e17 per cm³": 208, "1e18 per cm³": 205, "1e19 per cm³": 186, "1e20 per cm³": 118, "1e21 per cm³": 50.7}, "defects_per_cm3_that_lower_it_by": {"a tenth": 9.1e+18, "half": 1.5e+20}, "with_1e20_defects_per_cm3": {"fall_at_300_K_percent": 43, "added_thermal_resistivity_at_300_K_m_K_per_kW": 3.6, "conductivity_at_300_K_with_part_of_the_scattering_W_per_m_K": {"the change of the bonds alone, as if the guest had no mass": 132}, "other_conductivities_W_per_m_K": {"across c, at 300 K": {"pure": 143, "with_defects": 87.6}, "along c, at 300 K": {"pure": 337, "with_defects": 180}, "at 200 K": {"pure": 395, "with_defects": 178}, "at 400 K": {"pure": 137, "with_defects": 89.1}, "at 600 K": {"pure": 80.8, "with_defects": 60.2}, "with boundaries that limit free paths to 20 nm, at 300 K": {"pure": 25.1, "with_defects": 20.1}, "with boundaries that limit free paths to 100 nm, at 300 K": {"pure": 66.8, "with_defects": 42.7}, "with boundaries that limit free paths to 1000 nm, at 300 K": {"pure": 143, "with_defects": 75.2}}, "below_which_half_of_the_heat_is_carried_by_relaxation_times_at_300_K": {"frequency_THz": {"pure": 5.0}, "free_path_nm": {"pure": 260}}, "mean_scattering_rates_of_phonons_at_300_K_per_ns": {"2 THz": {"by_the_defects": 0.52, "by_their_bonds_alone": 0.39, "in_the_pure_crystal": 5.8}, "3 THz": {"by_the_defects": 5.9, "by_their_bonds_alone": 4.5, "in_the_pure_crystal": 13}, "4 THz": {"by_the_defects": 130, "by_their_bonds_alone": 7.8, "in_the_pure_crystal": 17}, "6 THz": {"by_the_defects": 77, "by_their_bonds_alone": 110, "in_the_pure_crystal": 37}, "8 THz": {"by_the_defects": 93, "by_their_bonds_alone": 100, "in_the_pure_crystal": 52}, "12 THz": {"by_the_defects": 65, "by_their_bonds_alone": 110, "in_the_pure_crystal": 86}}}, "lowest_resonance": {"frequency_THz": 4.0}, "the_guest's_neighbours": [{"to": "6 N", "distance_Å": 2.27, "stretching_constant_eV_per_Å2": -1.8}], "principal_stiffnesses_against_moving_that_atom_alone_eV_per_Å2": {"Al": [5.0, 6.8, 6.8]}}, "HSE06": {"mean_conductivity_at_300_K_without_free_carriers_W_per_m_K": {"pure": 207, "1e17 per cm³": 207, "1e18 per cm³": 204, "1e19 per cm³": 185, "1e20 per cm³": 118, "1e21 per cm³": 50.3}, "defects_per_cm3_that_lower_it_by": {"a tenth": 9.1e+18, "half": 1.5e+20}, "with_1e20_defects_per_cm3": {"fall_at_300_K_percent": 43, "added_thermal_resistivity_at_300_K_m_K_per_kW": 3.7, "conductivity_at_300_K_with_part_of_the_scattering_W_per_m_K": {"the change of the bonds alone, as if the guest had no mass": 130}, "other_conductivities_W_per_m_K": {"across c, at 300 K": {"pure": 143, "with_defects": 87.1}, "along c, at 300 K": {"pure": 336, "with_defects": 179}, "at 200 K": {"pure": 391, "with_defects": 176}, "at 400 K": {"pure": 137, "with_defects": 89.1}, "at 600 K": {"pure": 81.0, "with_defects": 60.4}, "with boundaries that limit free paths to 20 nm, at 300 K": {"pure": 25.3, "with_defects": 20.3}, "with boundaries that limit free paths to 100 nm, at 300 K": {"pure": 67.2, "with_defects": 42.9}, "with boundaries that limit free paths to 1000 nm, at 300 K": {"pure": 143, "with_defects": 75.3}}, "below_which_half_of_the_heat_is_carried_by_relaxation_times_at_300_K": {"frequency_THz": {"pure": 5.0}, "free_path_nm": {"pure": 260}}, "mean_scattering_rates_of_phonons_at_300_K_per_ns": {"2 THz": {"by_the_defects": 0.52, "by_their_bonds_alone": 0.39, "in_the_pure_crystal": 6.0}, "3 THz": {"by_the_defects": 6.2, "by_their_bonds_alone": 4.5, "in_the_pure_crystal": 13}, "4 THz": {"by_the_defects": 140, "by_their_bonds_alone": 8.0, "in_the_pure_crystal": 17}, "6 THz": {"by_the_defects": 88, "by_their_bonds_alone": 110, "in_the_pure_crystal": 37}, "8 THz": {"by_the_defects": 92, "by_their_bonds_alone": 100, "in_the_pure_crystal": 53}, "12 THz": {"by_the_defects": 66, "by_their_bonds_alone": 100, "in_the_pure_crystal": 86}}}, "lowest_resonance": {"frequency_THz": 3.9}, "the_guest's_neighbours": [{"to": "6 N", "distance_Å": 2.26, "stretching_constant_eV_per_Å2": -1.9}], "principal_stiffnesses_against_moving_that_atom_alone_eV_per_Å2": {"Al": [5.0, 7.0, 7.0]}}, "PBEsol": {"mean_conductivity_at_300_K_without_free_carriers_W_per_m_K": {"pure": 165, "1e17 per cm³": 165, "1e18 per cm³": 163, "1e19 per cm³": 148, "1e20 per cm³": 96.3, "1e21 per cm³": 40.8}, "defects_per_cm3_that_lower_it_by": {"a tenth": 1e+19, "half": 1.6e+20}, "with_1e20_defects_per_cm3": {"fall_at_300_K_percent": 42, "added_thermal_resistivity_at_300_K_m_K_per_kW": 4.3, "conductivity_at_300_K_with_part_of_the_scattering_W_per_m_K": {"the change of the bonds alone, as if the guest had no mass": 107}, "other_conductivities_W_per_m_K": {"across c, at 300 K": {"pure": 113, "with_defects": 71.2}, "along c, at 300 K": {"pure": 267, "with_defects": 146}, "at 200 K": {"pure": 306, "with_defects": 142}, "at 400 K": {"pure": 110, "with_defects": 73.1}, "at 600 K": {"pure": 65.5, "with_defects": 49.6}, "with boundaries that limit free paths to 20 nm, at 300 K": {"pure": 23.3, "with_defects": 18.6}, "with boundaries that limit free paths to 100 nm, at 300 K": {"pure": 59.0, "with_defects": 37.9}, "with boundaries that limit free paths to 1000 nm, at 300 K": {"pure": 118, "with_defects": 64.7}}, "below_which_half_of_the_heat_is_carried_by_relaxation_times_at_300_K": {"frequency_THz": {"pure": 4.9}, "free_path_nm": {"pure": 210}}, "mean_scattering_rates_of_phonons_at_300_K_per_ns": {"2 THz": {"by_the_defects": 0.8, "by_their_bonds_alone": 0.64, "in_the_pure_crystal": 7.8}, "3 THz": {"by_the_defects": 7.1, "by_their_bonds_alone": 5.3, "in_the_pure_crystal": 17}, "4 THz": {"by_the_defects": 130, "by_their_bonds_alone": 8.2, "in_the_pure_crystal": 21}, "6 THz": {"by_the_defects": 89, "by_their_bonds_alone": 100, "in_the_pure_crystal": 45}, "8 THz": {"by_the_defects": 95, "by_their_bonds_alone": 100, "in_the_pure_crystal": 66}, "12 THz": {"by_the_defects": 74, "by_their_bonds_alone": 110, "in_the_pure_crystal": 110}}}, "lowest_resonance": {"frequency_THz": 4.0}, "the_guest's_neighbours": [{"to": "6 N", "distance_Å": 2.27, "stretching_constant_eV_per_Å2": -1.6}], "principal_stiffnesses_against_moving_that_atom_alone_eV_per_Å2": {"Al": [4.4, 6.6, 6.6]}}}, "agreement": "At 300 K, 1e20 of these defects per cm³ lower the mean conductivity by 43% in r²SCAN, 43% in HSE06 and 42% in PBEsol. So the methods agree closely on the added resistivity, whose largest value is 1.18 times the smallest. The lowest resonance is at 4.0 THz in r²SCAN, 3.9 THz in HSE06 and 4.0 THz in PBEsol.", "structure": {"host": {"cell_in_Å": {"r²SCAN": {"a": 7.605, "c": 2.906}, "HSE06": {"a": 7.598, "c": 2.902}, "PBEsol": {"a": 7.626, "c": 2.911}}, "sites_in_r²SCAN": [["Si", "6h", 0.1754, 0.406, 0.25], ["N", "2c", 0.3333, 0.6667, 0.25], ["N", "6h", 0.3303, 0.299, 0.25]], "starting_structure": "a measured one from the Crystallography Open Database"}, "the_guest's_place_in_r²SCAN_as_fractions_of_the_cell": [0.0, 0.0, 0.0], "nearby_atoms_in_r²SCAN_in_Å_from_the_guest_with_x_along_a_and_y_in_the_plane_of_a_and_b": [["Al", 0.0, 0.0, 0.0], ["N", -2.14, 0.2, 0.72], ["N", 0.9, -1.96, 0.72], ["N", 1.24, 1.76, 0.72], ["N", 2.14, -0.2, -0.72], ["N", -1.24, -1.76, -0.72], ["N", -0.9, 1.96, -0.72], ["Si", 2.48, -1.15, 0.76], ["Si", -2.24, -1.58, 0.76], ["Si", -0.24, 2.73, 0.76], ["Si", -2.48, 1.15, -0.76], ["Si", 0.24, -2.73, -0.76], ["Si", 2.24, 1.58, -0.76], ["N", 2.41, -0.21, 2.2], ["N", -1.39, -1.98, 2.2], ["N", -1.02, 2.2, 2.2], ["N", -2.41, 0.21, -2.2], ["N", 1.02, -2.2, -2.2], ["N", 1.39, 1.98, -2.2]]}, "notes": {"on all the methods": ["These values are for this defect alone, spread at random, with no clusters or precipitates. The higher concentrations may be far more than the crystal can dissolve.", "A charged defect comes with free carriers or with other defects that balance its charge, and their own scattering is left out, as is any heat that carriers conduct. For a shallow dopant, the free carriers can scatter more than the dopant does.", "The charge's pull on the ions is included only within the supercell. In 16 tests in r²SCAN, carrying it on to 11 Å by Coulomb's law typically raised the added resistivity by about 10% (from −4 to +21%), so it's probably a little low here, unless other charges screen that pull. The rates at the lowest frequencies typically rose by half, and at most nearly threefold, while some others fell. In 56 more tests it moved the lowest resonance by over 10% in about a tenth, and at most by a factor of two.", "Spin–orbit coupling is left out.", "In r²SCAN, the added resistivity at 1e20 per cm³ changes by 0.96% without the finest mesh of wavevectors, by relaxation times, and by 4.5% if the second neighbours' own force constants come from the strain alone.", "Our conductivity of pure β-Si3N4 is about twice the measured one in r²SCAN and HSE06, and 1.5 times in PBEsol. Li and others (1999) found 69 W/(m K) across c and 180 along it, in single grains of a ceramic, and Tatsumi, Togo and Tanaka (arXiv:1612.08480), who quote that, calculated nearly the same. We haven't explained the gap, though fresh force constants in PBEsol gave our own value again within 5%. So our conductivities, and the shares by which defects lower them, may be much too high.", "The pure crystal's own force constants and scattering rates were calculated once beforehand, in 600 core-hours, which the runs below leave out.", "VASP prints its BRMIX warning once in a charged cell's first, rough run, since that starts from neutral atoms' density. That one is harmless."]}, "run_times": ["r²SCAN relaxation in VASP (85 atoms): 271 s on 16 vCPUs (Intel Xeon).", "r²SCAN force constants in VASP (85 atoms): 851 s on 16 vCPUs (AMD EPYC).", "the change in the force constants, and the supercell's stability, 4 runs: 2 to 4 s each on 4 vCPUs (AMD EPYC, Intel Xeon).", "r²SCAN relaxation in VASP (211 atoms): 626 s on 32 vCPUs (Intel Xeon).", "r²SCAN force constants in VASP, 2 runs (211 atoms): 1,230 to 2,950 s each on 32 vCPUs (Intel Xeon).", "the T-matrix, and the Boltzmann equation in phono3py, 3 runs: 152 to 154 s each on 16 vCPUs (AMD EPYC, Intel Xeon).", "the scattering's phase shifts, for any resonances, 3 runs: 60 to 84 s each on 16 vCPUs (AMD EPYC, Intel Xeon).", "HSE06 relaxation in VASP (85 atoms): 353 s on 16 vCPUs (AMD EPYC).", "HSE06 force constants in VASP (85 atoms): 2,301 s on 16 vCPUs (Intel Xeon).", "PBEsol relaxation in VASP (85 atoms): 102 s on 16 vCPUs (AMD EPYC).", "PBEsol force constants in VASP (85 atoms): 276 s on 16 vCPUs (AMD EPYC)."]}